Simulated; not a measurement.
{"series": "dissociative adsorption, as the site's atoms change (reaction: GeH₄(g) → GeH₃* + H*; crystal: Ge; face: (001)-2×1; cover of the other sites: H; site: the two atoms of one dimer)", "what_changes": "the site's atoms", "about": "These values are gathered from the members' own records, and the series may have further members that aren't given here. A pair of members is compared in the methods that have both. The methods disagree on it if two put it in opposite orders, each by more than any stated margin, and it's otherwise too close to tell if one is within that margin. Signs are counted likewise. A percentage is null where the mean size is within the margin. Agreement between methods doesn't show that they're right.", "quantities": [{"quantity": "the barrier from the lowest earlier minimum on the surface to the saddle, in eV"}, {"quantity": "the largest rise on the whole way from the reactants to the products, any desorption included, in eV"}, {"quantity": "the saddle's energy from the gas, in eV"}, {"quantity": "the adsorption energy, in eV", "methods_and_checks": ["Plane-wave PAW DFT on slabs in the DFT code, with no zero-point terms. A learned potential proposed the structures, r²SCAN+rVV10 converged them, and any other method is a single point on those. This sort of step missed our check against measurements. Against 3 measured activation energies of hydrides' and HCl's sticking on Si(001) and Ge(001), with zero-point terms added and the lowest of our mechanisms for each, r²SCAN+rVV10 was off by 0.33 eV on average (98% of their mean size), and too low in each. On the same structures the error was 0.26 eV (77%) in HSE06-D3(BJ), 0.21 eV (62%) in rev-vdW-DF2, 0.19 eV (57%) in RPBE. An apparent activation energy of sticking is only a rough measure of the saddle's energy from the gas. RPBE has no dispersion term, so can put a state that dispersion binds, as it does a large adsorbed molecule, far too high. The methods' agreement is therefore also counted without it. A value “on a cluster” is a hybrid's on the slab, corrected to the named method on a cluster that is cut from it, and so isn't independent of that hybrid's."], "members": [{"member": "at the two atoms of one dimer (bare Ge and bare Ge)", "r²SCAN+rVV10": -0.36, "HSE06-D3(BJ)": -0.47, "rev-vdW-DF2": -0.31, "RPBE": 0.18, "ωB97M-V on a cluster": -0.44}, {"member": "at the two atoms of one dimer (bare Ge and bare Sn)", "note": "Its own record lists a doubt. Its reaction energy is for the product in which GeH₃ goes to the Sn atom and H to the Ge atom, and its other values are for a path on which GeH₃ goes to the Ge atom and H to the Sn atom.", "r²SCAN+rVV10": -0.39, "HSE06-D3(BJ)": -0.49, "rev-vdW-DF2": -0.31, "RPBE": 0.21, "ωB97M-V on a cluster": -0.45}], "agreement": {"margin": 0.03, "all methods but RPBE and ωB97M-V on a cluster": {"on_each_member's_sign": {"agree": 2, "disagree": 0}, "on_each_pair's_order": {"agree": 0, "disagree": 0, "too_close_to_tell": 1}}, "all methods": {"on_each_member's_sign": {"agree": 0, "disagree": 2}, "on_each_pair's_order": {"agree": 0, "disagree": 0, "too_close_to_tell": 1}}, "HSE06-D3(BJ) against r²SCAN+rVV10": {"on_each_member's_sign": {"agree": 2, "disagree": 0}, "on_each_pair's_order": {"agree": 0, "disagree": 0, "too_close_to_tell": 1}, "mean_difference": -0.105, "mean_absolute_difference_as_percent_of_the_mean_size": 28.0, "mean_absolute_difference_in_changes_between_members_as_percent_of_their_mean_size": 33.3}, "rev-vdW-DF2 against r²SCAN+rVV10": {"on_each_member's_sign": {"agree": 2, "disagree": 0}, "on_each_pair's_order": {"agree": 0, "disagree": 0, "too_close_to_tell": 1}, "mean_difference": 0.065, "mean_absolute_difference_as_percent_of_the_mean_size": 17.3, "mean_absolute_difference_in_changes_between_members_as_percent_of_their_mean_size": 100.0}, "RPBE against r²SCAN+rVV10": {"on_each_member's_sign": {"agree": 0, "disagree": 2}, "on_each_pair's_order": {"agree": 0, "disagree": 0, "too_close_to_tell": 1}, "mean_difference": 0.57, "mean_absolute_difference_as_percent_of_the_mean_size": 152.0, "mean_absolute_difference_in_changes_between_members_as_percent_of_their_mean_size": 200.0}, "ωB97M-V on a cluster against r²SCAN+rVV10": {"on_each_member's_sign": {"agree": 2, "disagree": 0}, "on_each_pair's_order": {"agree": 0, "disagree": 0, "too_close_to_tell": 1}, "mean_difference": -0.07, "mean_absolute_difference_as_percent_of_the_mean_size": 18.7, "mean_absolute_difference_in_changes_between_members_as_percent_of_their_mean_size": 66.7}}}, {"quantity": "the reaction energy, in eV", "methods_and_checks": ["Plane-wave PAW DFT on slabs in the DFT code, with no zero-point terms. A learned potential proposed the structures, r²SCAN+rVV10 converged them, and any other method is a single point on those. This sort of step missed our check against measurements. Against 3 measured activation energies of hydrides' and HCl's sticking on Si(001) and Ge(001), with zero-point terms added and the lowest of our mechanisms for each, r²SCAN+rVV10 was off by 0.33 eV on average (98% of their mean size), and too low in each. On the same structures the error was 0.26 eV (77%) in HSE06-D3(BJ), 0.21 eV (62%) in rev-vdW-DF2, 0.19 eV (57%) in RPBE. An apparent activation energy of sticking is only a rough measure of the saddle's energy from the gas. RPBE has no dispersion term, so can put a state that dispersion binds, as it does a large adsorbed molecule, far too high. The methods' agreement is therefore also counted without it. A value “on a cluster” is a hybrid's on the slab, corrected to the named method on a cluster that is cut from it, and so isn't independent of that hybrid's."], "members": [{"member": "at the two atoms of one dimer (bare Ge and bare Ge)", "r²SCAN+rVV10": -1.84, "HSE06-D3(BJ)": -1.93, "rev-vdW-DF2": -1.45, "RPBE": -1.1, "ωB97M-V on a cluster": -1.93}, {"member": "at the two atoms of one dimer (bare Ge and bare Sn)", "note": "Its own record lists a doubt. Its reaction energy is for the product in which GeH₃ goes to the Sn atom and H to the Ge atom, and its other values are for a path on which GeH₃ goes to the Ge atom and H to the Sn atom.", "r²SCAN+rVV10": -1.56, "HSE06-D3(BJ)": -1.66, "rev-vdW-DF2": -1.18, "RPBE": -0.89}], "agreement": {"margin": 0.03, "all methods but RPBE and ωB97M-V on a cluster": {"on_each_member's_sign": {"agree": 2, "disagree": 0}, "on_each_pair's_order": {"agree": 1, "disagree": 0}}, "all methods": {"on_each_member's_sign": {"agree": 2, "disagree": 0}, "on_each_pair's_order": {"agree": 1, "disagree": 0}}, "HSE06-D3(BJ) against r²SCAN+rVV10": {"on_each_member's_sign": {"agree": 2, "disagree": 0}, "on_each_pair's_order": {"agree": 1, "disagree": 0}, "mean_difference": -0.095, "mean_absolute_difference_as_percent_of_the_mean_size": 5.6, "mean_absolute_difference_in_changes_between_members_as_percent_of_their_mean_size": 3.6}, "rev-vdW-DF2 against r²SCAN+rVV10": {"on_each_member's_sign": {"agree": 2, "disagree": 0}, "on_each_pair's_order": {"agree": 1, "disagree": 0}, "mean_difference": 0.385, "mean_absolute_difference_as_percent_of_the_mean_size": 22.6, "mean_absolute_difference_in_changes_between_members_as_percent_of_their_mean_size": 3.6}, "RPBE against r²SCAN+rVV10": {"on_each_member's_sign": {"agree": 2, "disagree": 0}, "on_each_pair's_order": {"agree": 1, "disagree": 0}, "mean_difference": 0.705, "mean_absolute_difference_as_percent_of_the_mean_size": 41.5, "mean_absolute_difference_in_changes_between_members_as_percent_of_their_mean_size": 25.0}}}]}